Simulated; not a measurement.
{"formula": "RbNdTe2", "space_group": "R-3m", "property": "orbital make-up of the electronic states", "method": {"name": "r²SCAN+rVV10, with Löwdin's projections of the states", "program": "our DFT code", "known_error": "In our tests on 61 crystals, our DFT code and VASP agreed within 0.05 eV on a centre and 1 point on a share nine times in ten, but another choice of orbitals often changes a share by 10 to 60% of itself, and typically moves a centre by 0.1 eV, or by 0.3 for an early metal's d and 0.7 for a metal's p."}, "notes": ["Our DFT code projects the states on free atoms' orbitals, made orthogonal by Löwdin's method, and our own script averages over energy, so counts and shares are approximate.", "A shell's centre is the mean energy of the middle 80% of its filled states, over all its element's atoms, and its marks are the means around their 10% and 90% points. Its count includes its share of the bonds, so a formally empty shell has one too.", "Energies are from the valence-band top, and states are counted down to −17 eV. A shell may have gaps between its marks, so its centre is a mean and needn't be a level. Weight in a distant band can pull a mark far out, and the centre too.", "The shares of the highest filled and the lowest empty state are means over any states that are degenerate with them. Those within 0.3 eV can differ, since a flatter band nearby can outweigh that state.", "The rest of the states lies in shells that aren't named, such as most elements' outer s, or in no orbital, as between the atoms. Most metals' empty p shells aren't projected on, so their neighbours' counts and shares take in part of that weight.", "The d shell of Nd is wide enough to take in part of the neighbours' states, so its weight in the filled states can be too high.", "These states are calculated without spin–orbit coupling, which would split Rb 4p and Te 5p.", "The remaining notes are on the crystal's structure and ground state.", "Nd is calculated as trivalent, with its 4f electrons held in the core, so their moment and levels are left out. Its PAW file is pslibrary's, regenerated with an added f projector that was set by agreement with VASP.", "The gap in r²SCAN+rVV10 is typically 20 to 30% too narrow, by our tests.", "With spin–orbit coupling a gap in r²SCAN+rVV10 is usually too narrow, so it needn't be nearer the real one than the gap without.", "The ground state's values with spin–orbit coupling are our DFT code's without it, plus the changes that VASP finds in r²SCAN, since our DFT code can't add it with our PAW files that hold 4f electrons in the core."], "caution": "The crystal's structure or ground state is in some doubt; see the notes after the results.", "structure": {"cell": {"a": 4.608, "c": 25.35}, "sites": [["Rb", "3a", 0, 0, 0], ["Nd", "3b", 0, 0, 0.5], ["Te", "6c", 0, 0, 0.2361]], "relaxed_in": "r²SCAN+rVV10", "starting_structure": "a measured one from the Crystallography Open Database"}, "values": {"filled_shells": {"Rb 4p": {"electrons_per_atom": 6.0, "centre_eV": -11.0, "lower_mark_eV": -11.2, "upper_mark_eV": -10.5}, "Nd 5d": {"electrons_per_atom": 1.8, "centre_eV": null, "lower_mark_eV": null, "upper_mark_eV": -1.1}, "Te 5s": {"electrons_per_atom": 1.7, "centre_eV": -9.86, "lower_mark_eV": -10.6, "upper_mark_eV": -9.7}, "Te 5p": {"electrons_per_atom": 4.8, "centre_eV": -1.49, "lower_mark_eV": -2.5, "upper_mark_eV": -0.6}}, "shares_within_0.3_eV_of_the_valence_band_top_percent": {"Te 5p": 94, "Nd 5d": 4, "the rest": 2}, "shares_within_0.3_eV_of_the_conduction_band_bottom_percent": {"Nd 5d": 78, "Te 5p": 8, "the rest": 14}, "shares_of_the_highest_filled_state_percent": {"Te 5p": 99, "the rest": 1}, "shares_of_the_lowest_empty_state_percent": {"Nd 5d": 78, "Te 5p": 6, "the rest": 15}}, "ground_state": {"method": "r²SCAN+rVV10", "program": "our DFT code", "energy_above_hull_meV_per_atom": 0, "magnetic_order_without_4f_moments": "none"}, "notes_on_the_results": {"notes": ["Part of Nd 5d lies far down, among the s bands, which pull its lower mark down to −7.8 eV, and can pull its centre too, which comes out at −2.14 eV, so neither is given as a value.", "The highest energy at which Rb 4p holds most of the states is −10.86 eV, and the next band begins 0.35 eV above that.", "The remaining notes are on the crystal's structure and ground state.", "The ground state's band edges weren't searched for again with spin–orbit coupling, so its gap with that may be too wide."]}, "run_times": {"this_property": ["Our DFT code, r²SCAN+rVV10 single point with density of states (4 atoms, 7×7×7 k-mesh, 14×14×14 k-mesh for the density of states): 12 s on 16 vCPUs (AMD EPYC)."]}}